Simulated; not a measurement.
{"series": "Guests making the same hops into vacancies of amorphous Ti₃₅Al₁₅N₅₀: hop 3, between sites of Ti", "what_changes": "the guest", "about": "These values are gathered from the members' own records, and the series may have further members that aren't given here. A pair of members is compared in the methods that have both. The methods disagree on it if two put it in opposite orders, each by more than any stated margin, and it's otherwise too close to tell if one is within that margin. Signs are counted likewise. A percentage is null where the mean size is within the margin. Agreement between methods doesn't show that they're right.", "quantities": [{"quantity": "the energy of putting the guest on that site, against both elements, in eV", "methods_and_checks": ["Plane-wave PAW DFT, on paths that a learned potential proposed, in cells of 100 to 120 atoms that learned potentials quenched. The other methods are single points on them, and PBEsol's and RPBE's are scaled to their own volumes. This sort of host hasn't been checked. In metallic glasses, changes between guests in the main method's mean activation over the host's own atom missed those in measured activation energies of diffusion by 105% of their size. Sites differ, and one guest's barriers in one host scatter by a median 60% of their mean."], "members": [{"member": "Li", "r²SCAN": 0.51, "PBEsol": 0.98, "RPBE": 0.33}, {"member": "Be", "r²SCAN": 0.63, "PBEsol": 1.04, "RPBE": 0.49}, {"member": "B", "note": "With no vacancy beside it, the guest slid 1.1 Å off the site.", "r²SCAN": 1.41, "PBEsol": 1.62, "RPBE": 1.13}, {"member": "Na", "r²SCAN": 1.76, "PBEsol": 2.33, "RPBE": 1.67}, {"member": "Mg", "r²SCAN": 1.19, "PBEsol": 1.59, "RPBE": 1.1}, {"member": "Al", "r²SCAN": 1.1, "PBEsol": 1.41, "RPBE": 1.07}, {"member": "Si", "r²SCAN": 2.08, "PBEsol": 2.02, "RPBE": 1.9}, {"member": "P", "r²SCAN": 3.28, "PBEsol": 3.19, "RPBE": 3.02}, {"member": "K", "note": "With no vacancy beside it, the guest slid 1.2 Å off the site.", "r²SCAN": 3.62, "PBEsol": 3.93, "RPBE": 3.61}, {"member": "V", "r²SCAN": 0.89, "PBEsol": 0.94, "RPBE": 0.9}, {"member": "Cr"}, {"member": "Mn"}, {"member": "Fe"}, {"member": "Co"}, {"member": "Ni"}, {"member": "Zn", "r²SCAN": 2.73, "PBEsol": 3.05, "RPBE": 2.6}, {"member": "Ga", "r²SCAN": 2.96, "PBEsol": 3.05, "RPBE": 2.8}, {"member": "Ge", "r²SCAN": 3.82, "PBEsol": 3.63, "RPBE": 3.49}, {"member": "Y", "PBEsol": 0.49, "RPBE": 0.35}, {"member": "Zr", "r²SCAN": 0.15, "PBEsol": 0.16, "RPBE": 0.14}, {"member": "Nb", "r²SCAN": 1.44, "PBEsol": 1.31, "RPBE": 1.27}, {"member": "Mo", "r²SCAN": 2.5, "PBEsol": 2.28, "RPBE": 2.26}, {"member": "Ru", "PBEsol": 3.77, "RPBE": 3.6}, {"member": "Rh", "PBEsol": 3.85, "RPBE": 3.24}, {"member": "Pd", "note": "With no vacancy beside it, the guest slid 1.1 Å off the site.", "r²SCAN": 2.78, "PBEsol": 3.0, "RPBE": 2.48}, {"member": "Ag", "note": "With no vacancy beside it, the guest slid 1.2 Å off the site.", "r²SCAN": 3.64, "PBEsol": 3.89, "RPBE": 3.34}, {"member": "In", "note": "With no vacancy beside it, the guest slid 1.0 Å off the site.", "r²SCAN": 4.16, "PBEsol": 4.31, "RPBE": 3.98}, {"member": "Sn", "r²SCAN": 4.58, "PBEsol": 4.59, "RPBE": 4.3}, {"member": "Sb", "note": "With no vacancy beside it, the guest slid 2.3 Å off the site.", "r²SCAN": 4.57, "PBEsol": 4.71, "RPBE": 4.28}, {"member": "La", "r²SCAN": 1.87, "PBEsol": 1.87, "RPBE": 1.55}, {"member": "Hf", "r²SCAN": 0.25, "PBEsol": 0.27, "RPBE": 0.27}, {"member": "Ta", "r²SCAN": 1.48, "PBEsol": 1.3, "RPBE": 1.32}, {"member": "W", "r²SCAN": 2.97, "PBEsol": 2.59, "RPBE": 2.64}, {"member": "Re", "r²SCAN": 3.6, "PBEsol": 3.35, "RPBE": 3.33}, {"member": "Ir", "r²SCAN": 4.27, "PBEsol": 4.37, "RPBE": 3.8}, {"member": "Pt", "note": "With no vacancy beside it, the guest slid 1.2 Å off the site.", "r²SCAN": 3.2, "PBEsol": 3.37, "RPBE": 2.98}, {"member": "Au", "note": "With no vacancy beside it, the guest slid 1.4 Å off the site.", "r²SCAN": 4.05, "PBEsol": 4.24, "RPBE": 3.65}, {"member": "Bi", "note": "With no vacancy beside it, the guest slid 1.8 Å off the site.", "r²SCAN": 5.5, "PBEsol": 5.5, "RPBE": 5.13}]}, {"quantity": "the guest's binding to the vacancy, positive where they attract, in eV", "methods_and_checks": ["Plane-wave PAW DFT, on paths that a learned potential proposed, in cells of 100 to 120 atoms that learned potentials quenched. The other methods are single points on them, and PBEsol's and RPBE's are scaled to their own volumes. This sort of host hasn't been checked. In metallic glasses, changes between guests in the main method's mean activation over the host's own atom missed those in measured activation energies of diffusion by 105% of their size. Sites differ, and one guest's barriers in one host scatter by a median 60% of their mean."], "members": [{"member": "Li", "note": "The guest's places with and without the vacancy are 2.8 Å apart, so the difference between two sites would count as binding."}, {"member": "Be", "r²SCAN": -0.51, "PBEsol": -0.45, "RPBE": -0.47}, {"member": "B", "note": "Its record lists a doubt.", "r²SCAN": -0.09, "PBEsol": -0.12, "RPBE": -0.08}, {"member": "Na", "note": "The guest's places with and without the vacancy are 2.5 Å apart, so the difference between two sites would count as binding."}, {"member": "Mg", "note": "The pair falls from its start with hardly any barrier, so that is no resting place."}, {"member": "Al", "r²SCAN": -0.28, "PBEsol": -0.18, "RPBE": -0.28}, {"member": "Si", "note": "Its record lists a doubt.", "r²SCAN": 0.16, "PBEsol": 0.1, "RPBE": 0.12}, {"member": "P", "r²SCAN": 0.18, "PBEsol": 0.14, "RPBE": 0.12}, {"member": "K", "note": "The guest's places with and without the vacancy are 2.6 Å apart, so the difference between two sites would count as binding."}, {"member": "V", "r²SCAN": -0.14, "PBEsol": -0.13, "RPBE": -0.08}, {"member": "Cr"}, {"member": "Mn"}, {"member": "Fe"}, {"member": "Co"}, {"member": "Ni"}, {"member": "Zn", "note": "The guest's places with and without the vacancy are 1.9 Å apart, so the difference between two sites would count as binding."}, {"member": "Ga", "note": "Its record lists a doubt.", "r²SCAN": 0.14, "PBEsol": 0.04, "RPBE": 0.11}, {"member": "Ge", "note": "Its record lists a doubt.", "r²SCAN": 0.27, "PBEsol": 0.15, "RPBE": 0.2}, {"member": "Y", "note": "The pair falls from its start with hardly any barrier, so that is no resting place."}, {"member": "Zr", "note": "Its record lists a doubt.", "r²SCAN": -0.22, "PBEsol": -0.16, "RPBE": -0.19}, {"member": "Nb", "r²SCAN": 0.16, "PBEsol": 0.18, "RPBE": 0.15}, {"member": "Mo", "r²SCAN": -0.14, "PBEsol": -0.09, "RPBE": -0.08}, {"member": "Ru", "note": "Its record lists a doubt.", "r²SCAN": 0.38, "PBEsol": 0.25, "RPBE": 0.4}, {"member": "Rh", "note": "The pair falls from its start with hardly any barrier, so that is no resting place."}, {"member": "Pd", "note": "The guest's places with and without the vacancy are 1.4 Å apart, so the difference between two sites might count as binding."}, {"member": "Ag", "note": "The guest's places with and without the vacancy are 1.6 Å apart, so the difference between two sites might count as binding."}, {"member": "In", "note": "The pair falls from its start with hardly any barrier, so that is no resting place."}, {"member": "Sn", "note": "Its record lists a doubt.", "r²SCAN": 0.86, "PBEsol": 0.6, "RPBE": 0.79}, {"member": "Sb", "note": "The guest's places with and without the vacancy are 1.1 Å apart, so the difference between two sites might count as binding."}, {"member": "La", "note": "The guest's places with and without the vacancy are 2.7 Å apart, so the difference between two sites would count as binding."}, {"member": "Hf", "note": "Its record lists a doubt.", "r²SCAN": -0.08, "PBEsol": -0.05, "RPBE": -0.08}, {"member": "Ta", "r²SCAN": 0.23, "PBEsol": 0.22, "RPBE": 0.22}, {"member": "W", "note": "Its record lists a doubt.", "r²SCAN": 0.04, "PBEsol": 0.04}, {"member": "Re", "note": "Its record lists a doubt.", "r²SCAN": 0.09, "PBEsol": -0.05, "RPBE": 0.12}, {"member": "Ir", "note": "Its record lists a doubt.", "r²SCAN": 0.1, "PBEsol": 0.16, "RPBE": -0.11}, {"member": "Pt", "note": "The guest's places with and without the vacancy are 1.3 Å apart, so the difference between two sites might count as binding."}, {"member": "Au", "note": "The guest's places with and without the vacancy are 1.5 Å apart, so the difference between two sites might count as binding."}, {"member": "Bi", "note": "Its record lists a doubt.", "r²SCAN": 0.56, "PBEsol": 0.62, "RPBE": 0.46}]}, {"quantity": "the hop's barrier, in eV", "methods_and_checks": ["Plane-wave PAW DFT, on paths that a learned potential proposed, in cells of 100 to 120 atoms that learned potentials quenched. The other methods are single points on them, and PBEsol's and RPBE's are scaled to their own volumes. This sort of host hasn't been checked. In metallic glasses, changes between guests in the main method's mean activation over the host's own atom missed those in measured activation energies of diffusion by 105% of their size. Sites differ, and one guest's barriers in one host scatter by a median 60% of their mean."], "members": [{"member": "Li", "note": "From both sites the guest relaxed to within 1 Å of one place, so it makes no hop between them."}, {"member": "Be", "r²SCAN": 0.29, "PBEsol": 0.25, "RPBE": 0.34}, {"member": "B", "note": "Its record lists a doubt.", "r²SCAN": 1.53, "PBEsol": 1.41, "RPBE": 1.47}, {"member": "Na", "note": "From both sites the guest relaxed to within 1 Å of one place, so it makes no hop between them."}, {"member": "Mg", "note": "The guest hardly rests at its start, as its path rises by under 0.05 eV, on the band or in the single points."}, {"member": "Al", "r²SCAN": 0.19, "PBEsol": 0.28, "RPBE": 0.14}, {"member": "Si", "note": "Its record lists a doubt.", "r²SCAN": 0.79, "PBEsol": 0.76, "RPBE": 0.7}, {"member": "P", "r²SCAN": 0.33, "PBEsol": 0.18, "RPBE": 0.31}, {"member": "K", "note": "From both sites the guest relaxed to within 1 Å of one place, so it makes no hop between them."}, {"member": "Ti", "r²SCAN": 0.62, "PBEsol": 0.72, "RPBE": 0.52}, {"member": "V", "r²SCAN": 0.79, "PBEsol": 1.21, "RPBE": 0.9}, {"member": "Cr"}, {"member": "Mn"}, {"member": "Fe"}, {"member": "Co"}, {"member": "Ni"}, {"member": "Zn", "note": "The guest hardly rests at its start, as its path rises by under 0.05 eV, on the band or in the single points."}, {"member": "Ga", "note": "Its record lists a doubt.", "r²SCAN": 0.26, "PBEsol": 0.28, "RPBE": 0.21}, {"member": "Ge", "note": "Its record lists a doubt.", "r²SCAN": 0.38, "PBEsol": 0.37, "RPBE": 0.3}, {"member": "Y", "note": "The guest hardly rests at its start, as its path rises by under 0.05 eV, on the band or in the single points."}, {"member": "Zr", "note": "Its record lists a doubt.", "r²SCAN": 0.18, "PBEsol": 0.26, "RPBE": 0.14}, {"member": "Nb", "r²SCAN": 0.56, "PBEsol": 0.63, "RPBE": 0.51}, {"member": "Mo", "r²SCAN": 0.64, "PBEsol": 0.81, "RPBE": 0.64}, {"member": "Ru", "note": "Its record lists a doubt.", "r²SCAN": 0.6, "PBEsol": 0.73, "RPBE": 0.51}, {"member": "Rh", "note": "The guest hardly rests at its start, as its path rises by under 0.05 eV, on the band or in the single points."}, {"member": "Pd", "note": "Its record lists a doubt.", "r²SCAN": 0.61, "PBEsol": 0.51, "RPBE": 0.54}, {"member": "Ag", "note": "From both sites the guest relaxed to within 1 Å of one place, so it makes no hop between them."}, {"member": "In", "note": "The guest hardly rests at its start, as its path rises by under 0.05 eV, on the band or in the single points."}, {"member": "Sn", "note": "Its record lists a doubt.", "r²SCAN": 0.56, "PBEsol": 0.58, "RPBE": 0.65}, {"member": "Sb", "note": "Its record lists a doubt.", "r²SCAN": 0.26, "PBEsol": 0.25, "RPBE": 0.23}, {"member": "La", "note": "From both sites the guest relaxed to within 1 Å of one place, so it makes no hop between them."}, {"member": "Hf", "note": "Its record lists a doubt.", "r²SCAN": 0.22, "PBEsol": 0.31, "RPBE": 0.18}, {"member": "Ta", "r²SCAN": 0.59, "PBEsol": 0.64, "RPBE": 0.52}, {"member": "W", "note": "Its record lists a doubt.", "r²SCAN": 0.68, "PBEsol": 0.82, "RPBE": 0.63}, {"member": "Re", "note": "Its record lists a doubt.", "r²SCAN": 0.75, "PBEsol": 0.81, "RPBE": 0.71}, {"member": "Ir", "note": "Its record lists a doubt.", "r²SCAN": 0.07, "PBEsol": 0.01, "RPBE": 0.0}, {"member": "Pt", "note": "Its record lists a doubt.", "r²SCAN": 1.82, "PBEsol": 1.7, "RPBE": 1.58}, {"member": "Au", "note": "Its record lists a doubt.", "r²SCAN": 0.62, "PBEsol": 0.55, "RPBE": 0.56}, {"member": "Bi", "note": "Its record lists a doubt.", "r²SCAN": 0.07, "PBEsol": 0.09, "RPBE": 0.09}]}, {"quantity": "the energy of forming the vacancy beside the guest and making the hop, over that for the host's own atom, in eV", "methods_and_checks": ["Plane-wave PAW DFT, on paths that a learned potential proposed, in cells of 100 to 120 atoms that learned potentials quenched. The other methods are single points on them, and PBEsol's and RPBE's are scaled to their own volumes. This sort of host hasn't been checked. In metallic glasses, changes between guests in the main method's mean activation over the host's own atom missed those in measured activation energies of diffusion by 105% of their size. Sites differ, and one guest's barriers in one host scatter by a median 60% of their mean."], "members": [{"member": "Li", "note": "From both sites the guest relaxed to within 1 Å of one place, so it makes no hop between them."}, {"member": "Be", "r²SCAN": 0.18, "PBEsol": -0.02, "RPBE": 0.29}, {"member": "B", "note": "Its record lists a doubt.", "r²SCAN": 1.0, "PBEsol": 0.81, "RPBE": 1.03}, {"member": "Na", "note": "From both sites the guest relaxed to within 1 Å of one place, so it makes no hop between them."}, {"member": "Mg", "note": "The guest hardly rests at its start, as its path rises by under 0.05 eV, on the band or in the single points."}, {"member": "Al", "r²SCAN": -0.15, "PBEsol": -0.26, "RPBE": -0.11}, {"member": "Si", "note": "Its record lists a doubt.", "r²SCAN": 0.01, "RPBE": 0.05}, {"member": "P", "r²SCAN": -0.46, "PBEsol": -0.68, "RPBE": -0.34}, {"member": "K", "note": "From both sites the guest relaxed to within 1 Å of one place, so it makes no hop between them."}, {"member": "V", "r²SCAN": 0.31, "PBEsol": 0.62, "RPBE": 0.45}, {"member": "Cr"}, {"member": "Mn"}, {"member": "Fe"}, {"member": "Co"}, {"member": "Ni"}, {"member": "Zn", "note": "The guest hardly rests at its start, as its path rises by under 0.05 eV, on the band or in the single points."}, {"member": "Ga", "note": "Its record lists a doubt.", "r²SCAN": -0.5, "PBEsol": -0.48, "RPBE": -0.43}, {"member": "Ge", "note": "Its record lists a doubt.", "r²SCAN": -0.51, "PBEsol": -0.51, "RPBE": -0.43}, {"member": "Y", "note": "The guest hardly rests at its start, as its path rises by under 0.05 eV, on the band or in the single points."}, {"member": "Zr", "note": "Its record lists a doubt.", "r²SCAN": -0.22, "PBEsol": -0.3, "RPBE": -0.19}, {"member": "Nb", "r²SCAN": -0.23, "PBEsol": -0.27, "RPBE": -0.17}, {"member": "Mo", "r²SCAN": 0.16, "PBEsol": 0.18, "RPBE": 0.2}, {"member": "Ru", "note": "Its record lists a doubt.", "r²SCAN": -0.4, "PBEsol": -0.25, "RPBE": -0.41}, {"member": "Rh", "note": "The guest hardly rests at its start, as its path rises by under 0.05 eV, on the band or in the single points."}, {"member": "Pd", "note": "The guest's places with and without the vacancy are 1.4 Å apart, so the difference between two sites might count as binding."}, {"member": "Ag", "note": "From both sites the guest relaxed to within 1 Å of one place, so it makes no hop between them."}, {"member": "In", "note": "The guest hardly rests at its start, as its path rises by under 0.05 eV, on the band or in the single points."}, {"member": "Sn", "note": "Its record lists a doubt.", "r²SCAN": -0.92, "PBEsol": -0.75, "RPBE": -0.66}, {"member": "Sb", "note": "The guest's places with and without the vacancy are 1.1 Å apart, so the difference between two sites might count as binding."}, {"member": "La", "note": "From both sites the guest relaxed to within 1 Å of one place, so it makes no hop between them."}, {"member": "Hf", "note": "Its record lists a doubt.", "r²SCAN": -0.32, "RPBE": -0.27}, {"member": "Ta", "r²SCAN": -0.26, "PBEsol": -0.3, "RPBE": -0.22}, {"member": "W", "note": "Its record lists a doubt.", "r²SCAN": 0.02, "RPBE": 0.05}, {"member": "Re", "note": "Its record lists a doubt.", "r²SCAN": 0.03, "PBEsol": 0.14}, {"member": "Ir", "note": "Its record lists a doubt.", "r²SCAN": -0.64, "PBEsol": -0.87, "RPBE": -0.42}, {"member": "Pt", "note": "The guest's places with and without the vacancy are 1.3 Å apart, so the difference between two sites might count as binding."}, {"member": "Au", "note": "The guest's places with and without the vacancy are 1.5 Å apart, so the difference between two sites might count as binding."}, {"member": "Bi", "note": "Its record lists a doubt.", "r²SCAN": -1.11, "PBEsol": -1.24, "RPBE": -0.89}]}]}